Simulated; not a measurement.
{"formula": "Ti3VCo2", "space_group": "P4/mmm", "property": "optical response and colour of a metal", "method": {"name": "r²SCAN", "program": "dft", "known_error": "In our tests on 21 metals, its reflectance near 633 nm missed the measured one by 4 percentage points in the median, but by 19 to 28 in copper, TiN and AuAl₂, and in an earlier test by 38 in VN."}, "notes": ["The spectrum is that of independent particles, without local fields or spin–orbit coupling. The free electrons' damping isn't calculated, but taken as 0.1 eV. The transitions between bands are smeared by 0.1 eV, and their lifetimes, which would smooth peaks and dips, are left out.", "A reflectance is a flat surface's at normal incidence, and the colour is that of its mirror reflection in daylight. They and ε are means over polarisations. The film is free-standing and has that mean ε, and the sunlight is AM1.5G. The sphere is far smaller than the wavelength, and a value for a range is a mean over photon energy. The dip is the lowest clear local minimum from 390 to 750 nm, and its place is only rough.", "These are the figures of the magnetic order that is given, and can change much with that order. The plasma energy and colour can be far off if the moments are false.", "The lowest plasmon is taken as the first energy at which ε₁ rises through zero with an ε₂ under 2, or under 5 if that zero is sharp. The strongest peak of energy loss can lie far higher. Over 8 eV ε₁ often grazes zero, so the plasmon can be many eV wide, and another zero could have counted. Its energy hasn't been tested against measurement.", "The remaining notes are on the crystal's structure and ground state.", "r²SCAN puts the magnetic metals Cr, Fe and Co too low in energy beside many of their compounds, so one that has been made can seem unstable, most of all where that element is among its competing phases.", "r²SCAN can give a metal moments that are too large, or that the real one lacks, and can choose the wrong order."], "values": {"unscreened_plasma_energy_of_free_electrons_eV": 3.56, "least_unscreened_plasma_energy_over_polarisations_eV": 3.24, "polarisation_of_plasmon_and_onset": "across c", "lowest_plasmon_eV": 15.54, "interband_onset_eV": null, "reflectance_percent": {"450 nm": 53, "550 nm": 52, "633 nm": 52, "650 nm": 53}, "permittivity_at_633_nm": {"ε1": 6.5, "ε2": 23}, "dip_in_reflectance": {"wavelength_nm": 490, "reflectance_percent": 51}, "interband_ε2": {"0.5 eV": 58, "0.75 eV": 38, "1 eV": 25, "1.25 eV": 26, "1.5 eV": 25, "2 eV": 22, "3 eV": 26, "5 eV": 8.2}, "colour_CIELAB": {"L*": 77, "a*": 1, "b*": -1, "C*": 1}, "sunlight_absorbed_by_an_opaque_piece_percent": 44, "daylight_through_a_10_nm_film_percent": 19, "width_of_hyperbolic_range_eV": 0.0, "absorption_of_a_small_sphere_in_water_um2_per_um3": {"400 to 700 nm": 9.3, "700 to 1350 nm": 4.5}, "mean_interband_ε2_from_800_to_2500_nm": 32}, "structure": {"cell": {"a": 3.014, "c": 9.239}, "sites": [["Ti", "1a", 0, 0, 0], ["Ti", "2g", 0, 0, 0.3234], ["V", "1d", 0.5, 0.5, 0.5], ["Co", "2h", 0.5, 0.5, 0.1567]], "relaxed_in": "r²SCAN", "starting_structure": "a calculated one from the Alexandria database"}, "ground_state": {"method": "r²SCAN", "program": "dft", "energy_above_hull_meV_per_atom": 34, "magnetic_order": "ferrimagnetic"}, "notes_on_the_results": {"notes": ["The free electrons' plasma energy is 3.56 eV (3.7 across c and 3.2 along c). The plasmon is given for light polarised across c, where the crystal conducts best. That polarisation's ε₁ first rises through zero at 0.97 eV, but with an ε₂ of 27 that is too damped to count as a plasmon. The lowest zero that is sharp, or has little loss, is the plasmon at 15.54 eV.", "For light polarised across c, the ε₂ of the transitions between bands is already over 1 at 0.3 eV, the lowest energy that is looked at, so no onset is given. A clear window, in which it stays under 1 just above the plasmon, is looked for only where the plasmon lies under 5 eV.", "At 633 nm, depending on the polarisation, it reflects 51% across c and 55% along c, a contrast of 4 points.", "The absorption of a small sphere of it in water has no strong, clear peak between 0.5 and 5 eV, but rises to 55 μm² per μm³ by 5 eV. The sphere's plasmon needs ε₁ near −3.5 and a small ε₂.", "From 0.45 eV to 0.58 eV, ε₁ is negative for one polarisation and positive for another. But to count as hyperbolic it has to be larger in size than ε₂ in both, and no such range is 0.05 eV wide. Within that stretch it comes nearest at 0.52 eV, where ε is −29 + 68i across c and 4.8 + 64i along c."]}, "run_times": {"this_property": ["r²SCAN single point with independent-particle optics (6 atoms, 1,024 k-points, 101 bands, k·p interpolation between the k-points, spin-polarised): 2.4 min on 4 vCPUs (AMD EPYC)."]}}